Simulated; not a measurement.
{"material": "amorphous Hf₅₄Zr₃₃Al₁₃ oxide", "nominal_atomic_percent": {"Al": 4.43, "Hf": 18.4, "O": 65.93, "Zr": 11.24}, "how_its_cells_were_made": "The learned potential PET-MAD-S 1.6 cooled 6 melts of about 98 atoms (starting temperature 4200 to 4500 K) at 93 to 99 K/ps, with its pressure corrected to DFT's, to 45% of their starting temperature, and then to 300 K in a few ps. VASP, in r²SCAN+rVV10 without spin, then relaxed each glass's atoms and volume at 0 K. Springs kept the hot anions from pairing. So fast a quench leaves more disorder than a real glass has, and the composition may really crystallise or unmix.", "cell": "Number 5 of 6. One cell's values scatter about the glass's.", "atoms_in_the_cell": {"Al": 4, "Hf": 18, "O": 64, "Zr": 11}, "structure": {"method": "A learned potential's quench, last relaxed in r²SCAN+rVV10 by our DFT code.", "cubic_cell_side_angstrom": 10.47, "positions_angstrom": {"Al": [[5.15, 3.26, 2.8], [5.15, 1.25, 10.21], [10.39, 1.71, 3.71], [6.28, 9.44, 3.01]], "Hf": [[8.1, 4.07, 4.35], [4.06, 4.2, 6.25], [0.39, 3.02, 6.44], [3.3, 0.64, 2.33], [0.26, 9.73, 1.44], [3.75, 8.56, 10.14], [9.1, 5.62, 7.93], [0.35, 6.6, 0.48], [7.5, 4.98, 0.6], [0.76, 8.96, 8.69], [2.6, 7.57, 2.83], [9.06, 2.11, 9.9], [2.41, 3.75, 3.58], [5.58, 1.06, 4.88], [6.12, 9.4, 7.61], [7.04, 2.88, 7.65], [3.44, 8.05, 5.96], [5.72, 6.3, 3.22]], "O": [[1.66, 7.7, 4.79], [10.36, 1.19, 5.45], [0.53, 7.62, 2.26], [3.65, 2.29, 9.98], [9.61, 8.45, 0.2], [8.8, 5.78, 3.51], [9.61, 8.17, 4.43], [1.88, 5.43, 10.33], [2.38, 9.94, 5.88], [1.54, 2.01, 3.08], [2.25, 7.94, 7.7], [6.44, 2.79, 4.09], [6.94, 9.78, 1.42], [3.88, 6.55, 9.27], [2.1, 9.56, 2.93], [3.22, 4.21, 8.25], [7.73, 6.49, 9.54], [7.63, 9.16, 6.2], [7.5, 6.65, 7.19], [8.2, 4.07, 9.0], [4.72, 10.11, 3.41], [7.15, 0.28, 3.82], [7.03, 1.12, 6.55], [0.1, 6.87, 8.84], [6.86, 6.9, 1.44], [4.12, 7.32, 4.13], [4.9, 0.22, 8.59], [5.78, 8.3, 9.45], [10.36, 9.27, 6.86], [0.12, 3.99, 4.57], [7.87, 9.73, 8.74], [8.9, 2.47, 3.31], [4.64, 2.19, 6.47], [4.02, 2.03, 3.69], [3.63, 3.82, 1.8], [8.46, 3.88, 6.3], [2.3, 3.4, 5.6], [0.46, 4.58, 7.67], [5.13, 7.68, 7.06], [6.67, 7.98, 3.8], [3.11, 5.99, 6.37], [4.0, 7.56, 1.41], [4.24, 10.31, 0.63], [10.41, 0.3, 9.19], [9.44, 5.37, 0.82], [2.48, 10.15, 8.86], [1.82, 5.62, 3.06], [9.12, 2.03, 7.81], [5.6, 1.86, 1.54], [4.8, 9.97, 6.08], [5.66, 4.83, 10.05], [8.01, 3.02, 0.92], [6.7, 5.64, 4.81], [5.8, 4.5, 7.32], [6.67, 1.89, 9.36], [4.33, 4.53, 4.17], [1.71, 1.86, 7.57], [6.32, 4.56, 2.3], [9.16, 0.69, 0.95], [1.66, 0.58, 0.93], [10.18, 10.47, 3.22], [9.72, 6.29, 6.07], [1.71, 8.38, 0.07], [0.34, 2.89, 10.14]], "Zr": [[0.58, 9.5, 4.87], [7.95, 7.35, 5.32], [2.04, 5.91, 8.17], [7.55, 8.34, 0.12], [3.71, 4.43, 10.29], [1.69, 1.59, 9.65], [0.11, 6.24, 4.21], [7.61, 1.38, 2.1], [3.37, 0.68, 7.2], [8.86, 0.12, 7.18], [5.87, 6.26, 8.48]]}}, "density": {"method": "The volume that VASP's r²SCAN+rVV10 gave after the learned potential's quench.", "known_error": "It was 4% from the measured density (root mean square) in 45 oxide glasses and dense films.", "g_per_cm3": 7.74}, "thermal_conductivity": {"method": "Calculated by the harmonic theory of Allen and Feldman, in r²SCAN+rVV10 without spin, by our plane-wave PAW DFT code. That relaxed the cell's atoms again at its volume, to 0.003 eV/Å, and found its force constants by perturbation theory, at 500 eV and Γ. They were interpolated to 4×4×4 wavevectors, with the long-ranged forces of the Born charges. A mode's diffusivity sums its couplings to the others by the heat flux, and we gave that sum's delta function a Gaussian's standard deviation of 1.2 meV, which is four spacings of the lower half of the modes. The modes have Bose–Einstein statistics, and the structure is frozen at every temperature. Anharmonicity, the long free paths of sound waves, any electrons' heat and a film's interfaces are left out.", "known_error": "It usually reads low, and it failed its check on films. For about 55 bulk oxide glasses at room temperature, it gave a median 0.8 of the measured value, and 0.65 to 1.1 for eight in ten. About a quarter of those were measured as diffusivities, which we multiplied by our own heat capacities. For 19 oxide and nitride films the median was 0.8 too, but that range was 0.5 to 1.6, and it predicted the changes between one laboratory's films no better than assuming none. In–Zn and In–Ga–Zn oxides read 0.45 to 0.75, and no oxide of Hf or Zr could be checked. Other temperatures are nearly unchecked, and the cold values can be much lower still, as Si₃N₄'s was at 100 K.", "at_300_k_w_per_m_k": 0.913, "along_x_y_and_z_at_300_k_w_per_m_k": [0.916, 0.913, 0.91], "by_temperature_w_per_m_k": {"100 K": 0.427, "150 K": 0.606, "200 K": 0.743, "250 K": 0.842, "300 K": 0.913, "400 K": 1.0, "500 K": 1.05, "600 K": 1.08}}, "dielectric_response": {"method": "Perturbation theory in r²SCAN+rVV10 by our DFT code, on a shifted 2×2×2 mesh, with the ions' part from the harmonic modes at Γ. One soft mode can dominate that part in a cell.", "known_error": "These weren't themselves checked against measurements. In 356 oxide cells both constants were a median 2% above those of a method in VASP, whose static constant erred by about 25% against measured oxides. That one was 1.6 to 1.8 times too high for five of nine films with much La or Zr, and only 0.4 to 0.6 of the four highest measured constants, those of Nb₂O₅, SrTa₂O₆, LaLuO₃ and a bismuth borate.", "electronic_dielectric_constant": 4.46, "static_dielectric_constant": 23.8, "mean_born_charges_e": {"Al": 3.1, "Hf": 5.06, "O": -2.49, "Zr": 5.09}}, "run_times": ["r²SCAN+rVV10 relaxation, perturbation theory with a field and Allen–Feldman sums in our DFT code (97 atoms): 661 s on 16 vCPUs (AMD EPYC)."]}